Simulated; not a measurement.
{"formula": "Rb3NaPu2O9", "space_group": "P-3m1", "property": "magnetic ground state among collinear orders", "method": {"name": "r²SCAN+U (U = 1 eV on Pu)", "program": "dft", "known_error": "Our tests don't give its error for the magnetic order of a compound of Np or Pu, and it can choose the wrong order, or give one to a crystal that really has none."}, "notes": ["The moments are spins alone, and a site's is that within a sphere whose radius is about 0.4 of its atom's shortest bond.", "A label such as O2 counts that element's sites, in the structure's order.", "The values with spin–orbit coupling rest on a further run, with no atom moved and the spins started along c. All the others leave it out. A small change in an actinide's spin doesn't show that the coupling matters little.", "The moments on plutonium are the spins alone, without the orbital moment, which opposes the spin and is usually as large or larger. The real moments on plutonium, and their order, may be quite different, or they may vanish.", "With spin–orbit coupling a gap in r²SCAN+U is usually too narrow, so it needn't be nearer the real one than the gap without."], "caution": "Some of these results are doubtful; see the notes after them.", "structure": {"cell": {"a": 6.077, "c": 7.523}, "sites": [["Rb", "1a", 0, 0, 0], ["Rb", "2d", "1/3", "2/3", 0.3489], ["Na", "1b", 0, 0, 0.5], ["Pu", "2d", "1/3", "2/3", 0.841], ["O", "3e", 0.5, 0, 0], ["O", "6i", 0.1845, 0.8155, 0.6948]], "relaxed_in": "r²SCAN+U (U = 1 eV on Pu)", "starting_structure": "a calculated one from the Alexandria database"}, "values": {"magnetic_order": "antiferromagnetic", "kind_of_order_is_decided_in_this_method": true, "net_moment_μB_per_formula_unit": 0.0, "site_moments_μB": {"Pu": [1.31, -1.31], "O2": [0.12, -0.12]}, "with_spin_orbit": {"sizes_of_spin_moments_μB": {"Pu": 1.2}}, "without_it_on_the_same_k_points": {"sizes_of_spin_moments_μB": {"Pu": 1.31}}, "list_of_orders": [{"order": "the ground state's order (spins opposed in all of the Pu–Pu pairs at 4.25 Å and all at 6.22 Å)", "energy_meV_per_magnetic_atom": -38}, {"order": "spins opposed in all of the Pu–Pu pairs at 4.25 Å and none at 6.22 Å", "energy_meV_per_magnetic_atom": -38}, {"order": "spins opposed in 2/3 of the Pu–Pu pairs at 4.25 Å and 2/3 at 6.22 Å", "energy_meV_per_magnetic_atom": -26}, {"order": "spins opposed in 2/3 of the Pu–Pu pairs at 4.25 Å and 1/3 at 6.22 Å", "energy_meV_per_magnetic_atom": -26}, {"order": "parallel spins", "energy_meV_per_magnetic_atom": 0}]}, "ground_state": {"method": "r²SCAN+U", "program": "dft", "energy_above_hull_meV_per_atom": 71}, "notes_on_the_results": {"notes": ["By their coarse meshes of k-points, the list's energies can be several meV off.", "Spins are opposed in all of the Pu–Pu pairs at 4.25 Å and in none at 6.08 Å. The spins form alternating (001) layers, 2.4 to 5.1 Å apart. The pairs that O bridges at over 140° are Pu–O–Pu at 4.25 Å (180°), all opposed.", "This is the lowest state found from nine collinear starts. The list's distances and energies, per Pu, are from rougher runs with fewer k-points, on the structure relaxed from parallel spins. With the full k-points, and relaxed only where that promised a gain, this state lies 38 meV per Pu below parallel spins. Relaxing this order promised next to no gain, so its structure is the one to which the parallel start relaxed. The list leaves out further states, from −13.2 up.", "The electrons with a U may settle in several states, and this is the lowest that a search found in this cell."]}}